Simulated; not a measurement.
{"formula": "BaTe", "space_group": "Fm-3m", "property": "point defect", "of": {"defect": "Sm on Ba's site"}, "method": {"name": "r²SCAN+rVV10 supercell at one k-point, searched from several starting structures in PBEsol, corrected for its size, and set against HSE06's band edges, with the 4f electrons of Sm held in the core, as many as Sm³⁺ has", "program": "VASP 6.6.1, with our DFT code for the band edges and the permittivity, and pydefect 0.10.1 for the correction", "known_error": "This sort of defect wasn't checked systematically, but donors' levels deeper than 0.1 eV were 0.4 eV from measured ones on average, and anion vacancies' 0.6 eV; any level at which the 4f shell of Sm gains or loses an electron is missing, and so is any charge that needs one; formation energies were 0.5 eV off for Schottky and Frenkel pairs, nearly all in halides, and a like calculation of neutral oxygen vacancies was 0.8 eV off."}, "notes": ["Charges from +1 to −1 were calculated, in a supercell of 54 atoms whose images lie 14.9 Å apart. There, at one mean-value k-point, away from Γ, VASP relaxed nine defect structures with PBEsol, and then, with r²SCAN+rVV10, the best at each charge that the defect held. A relaxation stops, often at its first step in the second functional, once it is predicted to gain under 4 meV more in the first or 8 meV in the second, and that gain is counted. One that runs out of steps may have up to 50 meV left. The size correction (after Kumagai and Oba) uses a static permittivity of 11.1.", "The competing phases have Sm only as trivalent, so a real phase with another valence could raise the defect's least cost.", "Only the nearest neighbours are listed, so longer bonds may be left out.", "The remaining notes are on the crystal's structure and ground state.", "The gap in r²SCAN+rVV10 is typically 20 to 30% too narrow, by our tests.", "With spin–orbit coupling a gap in r²SCAN+rVV10 is usually too narrow, so it needn't be nearer the real one than the gap without."], "caution": "Some of these results are doubtful; see the notes after them.", "values": {"host_band_gap_eV": 2.3, "stable_charges": [1, 0], "transition_levels": [{"charges": "+1/0", "above_valence_band_eV": 2.26, "below_conduction_band_eV": 0.04, "kind": "shallow donor"}], "formation_energy_with_fermi_level_at_valence_band_top_eV": {"+1": -1.68, "0": 0.58}, "formation_energy_with_fermi_level_in_mid_gap_eV": -0.53, "growth_for_these_energies": {"favours_the_defect": "most", "chemical_potentials_from_elements_at_0_K_eV": {"Sm": -0.07, "Ba": -0.95}, "in_equilibrium_with": ["solid SmTe from OQMD"]}}, "structure": {"cell": {"a": 7.016}, "sites": [["Ba", "4a", 0, 0, 0], ["Te", "4b", 0.5, 0.5, 0.5]], "relaxed_in": "r²SCAN+rVV10", "starting_structure": "a measured one from the Crystallography Open Database"}, "ground_state": {"method": "r²SCAN+rVV10", "program": "our DFT code", "energy_above_hull_meV_per_atom": 0, "magnetic_order": "none"}, "notes_on_the_results": {"notes": ["Aligned by the mean electrostatic potential, HSE06's valence-band top lies 0.26 eV below r²SCAN+rVV10's, and its conduction-band bottom 0.21 eV above r²SCAN+rVV10's, whose gap is 1.84 eV with the supercell's settings. These values leave out spin–orbit coupling, which narrows the ground state's gap by 0.26 eV. Unless it is said below, a deep level stays put while those edges move, so its depth changes by that edge's shift.", "The level (+1/0) is shallow: no deeper state of its electron was found by a search that began in PBEsol, and a hydrogen-like model with a calculated band mass of 0.36 free-electron masses binds it by roughly 0.04 eV.", "At a charge of +1, it has 6 Te at 3.23 Å, where Ba had 6 Te at 3.51 Å.", "The 4f electrons of Sm are held in the core, so any band edge, level or trapping that they would bring is left out. At a charge of −1 the extra electrons spread widely from each of the search's usual starting structures that settled in PBEsol, whose conduction band lies too low. So three distorted starting structures were relaxed again at a k-point where that band lies 0.22 eV higher. None gave a settled structure with those electrons localised in the gap. A DX centre isn't ruled out.", "With the Fermi level less than 1.68 eV above the valence-band top its energy is below zero, so it would form until it had pushed the Fermi level back."]}, "run_times": {"this_property": ["Our DFT code, r²SCAN single point, 2 runs (2 atoms): 5 s (5×5×5 k-mesh) and 5 s (432 k-points) on 4 vCPUs (AMD EPYC).", "Our DFT code, r²SCAN single point with band energies, 4 runs (2 atoms): from 3 s (5×5×5 k-mesh, bands at 12 k-points) to 5 s (6×6×6 k-mesh, bands at 4 k-points) on 4 vCPUs, summing to 16 s.", "Our DFT code, HSE06 single point with band energies (2 atoms, 5×5×5 k-mesh, bands at 1 k-point): 9 s on 16 vCPUs (AMD EPYC).", "Our DFT code, r²SCAN DFPT Γ-point phonons, permittivity and Born charges with their ground state (2 atoms, 6×6×6 k-mesh, further k-points of its own for the field's response): 11 s on 4 vCPUs (Intel Xeon 6975P-C).", "pydefect, finite-size charge corrections, 9 runs: 2 to 6 s each on 4 vCPUs (Intel Xeon), summing to 33 s.", "Its runs, timed or not, include those on the perfect crystal, and any on an element, but not those behind its hull of competing phases."]}}